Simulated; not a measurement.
{"step": "BC* → B* + C*", "face": "RhAl(110)", "about": "Part of a survey of atoms and small clusters of C, B, Si and P, some with N or O, which a precursor or co-reactant might leave in the thermal atomic layer deposition of RhAl on itself. The slab was cut from the crystal at rev-vdW-DF2's lattice (a = 2.990 Å), and is 6.4 Å thick, with its lowest 50% of atoms held and Al and Rh outermost. In rev-vdW-DF2 it had the lowest surface energy of 8 endings of 5 low-index faces that aren't polar, each in its smallest cell, at chemical potentials midway between those of the film's equilibria with its two neighbouring solids. In rev-vdW-DF2's tests of this slab with Cl, CO and an adatom, a finer k-mesh than the energies' moved an energy of adsorption by up to 0.04 eV (2.3%), a wider cell (where the site was the same) by 0.009 eV (0.5%), and more held layers by 0.06 eV (3.7%), where the percentages are of those energies' mean size.", "method": "Plane-wave PAW DFT in our DFT code. rev-vdW-DF2 made the structures and vibrations, from starts that learned potentials proposed, and r²SCAN+rVV10, optB88-vdW and RPBE are single points on those structures. optB88-vdW is close kin to rev-vdW-DF2, so their agreement shows little, and RPBE has no dispersion, so it binds large fragments too weakly. A star marks what is adsorbed. Each fragment is alone in its cell on a clean face, where a film that grows is crowded and rough. Energies are electronic, with no zero-point energy unless they say so. The slab is Al32Rh32, with its lowest 32 atoms held, in a cell of 1.01 nm² by 20 Å, with a dipole correction. Its k-mesh is 2×2 shifted for structures and 3×3 for energies, which are extrapolated from a Gaussian smearing of 0.2 eV. Each energy had a search for lower electronic states. rev-vdW-DF2's also tested for a magnet, and the other methods have spin only where it found one. Wavenumbers are with the slab held still, so by the reduced mass the stretch of a bond to one of its atoms is too low, by up to about half where that atom is much the lighter. Reactants and products are each at their lowest found, and apart, from runs that aren't among those timed here. Atoms count as bonded within 1.22 times the sum of their covalent radii plus 0.1 Å, and hollows of different stacking aren't told apart.", "search": "The learned potential PET-MAD began 18 scans and 40 guesses with the bonds half made, and refined the lowest, which it also tried at 24 other places. Another learned potential climbed from 32 copies of the lowest tops. DFT tried 1 of the lowest paths, and a lower one may exist. Moves between sites and conformers are taken to be faster than the step. One calculator jumped between all these structures, which is the likely cause of any warning on its trajectory's energy.", "known_errors": ["Against 15 barriers of small molecules on Ru, Rh, Ir and NiAl, derived from measurements (three are those of functionals that match molecular beams, one of them RPBE), the mean absolute error was 0.41 eV (46% of the mean size) in rev-vdW-DF2, 0.50 (55%) in r²SCAN+rVV10, 0.35 (39%) in optB88-vdW and 0.16 (18%) in RPBE. On average rev-vdW-DF2 put the 7 from the gas 0.56 eV (77%) too low, the 5 splittings on the surface 0.29 eV (31%) too low and the 3 recombinations 0.28 eV (22%) too high. In rev-vdW-DF2, 29 differences between them of over 0.2 eV (0.87 on average) were 58% off, and 86% had the right sign. So rev-vdW-DF2 missed our pass mark (0.2 eV and 25%, with differences under 50% off and 85% right in sign). RPBE met it. Trends between faces are barely tested. No measured case had a halogen, a precursor or a large ligand, or was on Mo or a silicide.", "No measured case had B, Si, P, a bare cluster or a C–C scission, and the error in an energy of formation grows with each atom.", "A random 162 steps were searched again on PET-MAD alone, about three times as hard and from another seed. In rev-vdW-DF2 its top was over 0.1 eV lower (about 14% of a typical barrier) in 24, and that much higher in 11. Only 10 of the lower ones were converged saddles that lead to the products, and those were at most 0.5 eV lower.", "As a test of the program alone, VASP made r²SCAN+rVV10 single points on the same structures for 1099 steps of smaller fragments without spin. Its barriers differed from our DFT code's by a mean 0.004 eV (0.6% of their mean size), and by at most 0.03."], "outcome": "The top is a saddle that was converged on DFT's forces, with a negative curvature along its mode. DFT relaxations from its two sides gave the structures before and after it. Those could stop at 0.05 eV/Å, so either may be a shelf and no true minimum.", "top_above_the_reactants_eV": {"rev-vdW-DF2": 1.48, "r²SCAN+rVV10": 1.54, "optB88-vdW": 1.52, "RPBE": 1.62, "range": "0.14 eV, 9% of their mean size (0.06 eV without RPBE)"}, "reaction_energy_eV": {"rev-vdW-DF2": 0.74, "r²SCAN+rVV10": 0.77, "optB88-vdW": 0.78, "RPBE": 0.87, "range": "0.13 eV, 16% of their mean size (0.04 eV without RPBE)", "signs": "agree"}, "rates": {"about": "By transition-state theory, at kT/h over the highest in free energy of the top and the two sides, with no tunnelling, diffusion or count of equivalent paths. Where two fragments meet, a constant is per site, and is to be multiplied by both coverages. The adsorbate's atoms vibrate harmonically on a rigid slab, with imaginary modes and those under 50 cm⁻¹ raised to that, which understates the entropy of what is loosely bound.", "°C": [200, 300, 400], "forward": {"rev-vdW-DF2_zero_point_change_to_the_top_eV": -0.06, "rev-vdW-DF2_prefactor_over_the_top_at_300_°C_per_s": "1.1e+13", "log10_rate_constant_per_s": {"rev-vdW-DF2": [-2.1, 0.6, 2.5], "r²SCAN+rVV10": [-2.8, 0.0, 2.0], "optB88-vdW": [-2.6, 0.2, 2.1], "RPBE": [-3.7, -0.7, 1.4], "range": [1.6, 1.3, 1.1], "range_without_RPBE": [0.7, 0.6, 0.5]}}, "backward": {"rev-vdW-DF2_zero_point_change_to_the_top_eV": -0.02, "rev-vdW-DF2_prefactor_over_the_top_at_300_°C_per_s": "6.6e+12", "log10_rate_constant_per_s": {"rev-vdW-DF2": [5.2, 6.6, 7.5], "r²SCAN+rVV10": [4.9, 6.3, 7.3], "optB88-vdW": [5.1, 6.5, 7.4], "RPBE": [5.0, 6.4, 7.4], "range": [0.3, 0.3, 0.2], "range_without_RPBE": [0.3, 0.3, 0.2]}}}, "in_rev-vdW-DF2": {"apart": {"BC*": "B to 2 Al and 1 Rh; C to 2 Al and 1 Rh", "B*": "B to 2 Al and 2 Rh", "C*": "C to 2 Al and 2 Rh"}, "along_the_path": {"before": {"eV_against_the_top_on_the_structures_mesh": -1.23, "parting_B1–C2_Å": 1.46, "bonded": "B to 1 Al and 2 Rh; C to 2 Al and 1 Rh"}, "top": {"eV_against_the_top_on_the_structures_mesh": 0.0, "parting_B1–C2_Å": 2.29, "bonded": "B to 1 Al and 2 Rh; C to 2 Al and 2 Rh"}, "after": {"eV_against_the_top_on_the_structures_mesh": -0.25, "parting_B1–C2_Å": 2.99, "bonded": "B to 2 Al and 2 Rh; C to 2 Al and 3 Rh"}}, "at_the_top": {"bonds_to_the_slab_Å": {"B1–Rh(s)": [1.95, 1.96], "B1–Al(s)": [2.28], "C2–Al(s)": [1.92, 1.93], "C2–Rh(s)": [2.18, 2.19]}, "bader_charge_e": -1.55, "bader_charges_e": {"B1": 0.06, "C2": -1.61}, "work_function_eV": {"clean": 5.05, "with_it": 5.01}, "d_band_centre_of_the_bonded_atoms_when_clean_eV": -1.61, "largest_move_of_a_slab_atom_Å": 0.51, "wavenumbers_cm-1": "227i 248 375 544 550 770", "structure_Å": "B1 0.00 0.00 1.08; C2 -0.66 2.12 0.50; Al(s) -1.94 0.74 0.13; Rh(s) 1.11 1.02 -0.17; Rh(s) -0.61 -1.44 -0.09; Al(s) 0.41 3.67 0.11; Rh(s) -2.31 3.37 -0.17"}}, "run_times": ["a search for a fragment's poses with the learned potential PET-MAD (66 atoms): 77 s on 16 vCPUs (Intel Xeon).", "a search for a step's saddles with the learned potential PET-MAD (66 atoms): 174 s on 16 vCPUs (AMD EPYC).", "rev-vdW-DF2 search for a saddle and its ends in our DFT code, with the learned potential PET-MAD choosing the steps (66 atoms): 382 s on 16 vCPUs (Intel Xeon).", "rev-vdW-DF2 relaxation of a slab in our DFT code (64 atoms): 21 s on 16 vCPUs (AMD EPYC).", "rev-vdW-DF2 single point on a slab in our DFT code, with a search for lower electronic states, 3 runs (64 to 66 atoms): 17 to 446 s each on 16 vCPUs (AMD EPYC, Intel Xeon).", "r²SCAN+rVV10 single point on a slab in our DFT code, with a search for lower electronic states, 2 runs (64 to 66 atoms): 73 to 75 s each on 16 vCPUs (AMD EPYC).", "optB88-vdW single point on a slab in our DFT code, with a search for lower electronic states, 2 runs (64 to 66 atoms): 25 to 27 s each on 16 vCPUs (AMD EPYC).", "RPBE single point on a slab in our DFT code, with a search for lower electronic states, 2 runs (64 to 66 atoms): 20 to 27 s each on 16 vCPUs (AMD EPYC).", "searches for saddles and their ends with a learned potential, and not DFT (66 atoms): 12 s on one shared H100.", "rev-vdW-DF2 force constants of an adsorbate by finite differences in our DFT code (66 atoms): 144 s on 16 vCPUs (AMD EPYC)."]}